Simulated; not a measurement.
{"formula": "Nb2BP", "space_group": "P6_3/mmc", "property": "electric field gradients and quadrupole couplings", "method": {"name": "r²SCAN", "program": "dft", "known_error": "In our tests on 74 crystals, 83 quadrupole couplings of various elements lay typically 10% from the measured ones, and within 25% four times in five, though small ones can be far off."}, "notes": ["The gradients are for atoms at rest. Vzz is the tensor's principal value of largest size. A coupling is the size of eQVzz/h, for the isotope's tabulated quadrupole moment Q (Stone, IAEA, INDC(NDS)-0833, 2021)."], "caution": "Some of these results are doubtful; see the notes after them.", "structure": {"cell": {"a": 3.346, "c": 11.69}, "sites": [["Nb", "4f", "1/3", "2/3", 0.6053], ["B", "2a", 0, 0, 0], ["P", "2c", "1/3", "2/3", 0.25]], "relaxed_in": "r²SCAN", "starting_structure": "a calculated one from the Open Quantum Materials Database"}, "values": {"sites": {"Nb": {"Vzz_1e21_V_per_m2": -2.35, "asymmetry": 0.0, "isotope": "93Nb", "quadrupole_coupling_size_MHz": 18.2, "highest_NQR_line_MHz": 3.04}, "B": {"Vzz_1e21_V_per_m2": 0.12, "asymmetry": 0.0, "Vzz_axis": "along c", "isotope": "11B", "quadrupole_coupling_size_MHz": 0.121, "highest_NQR_line_MHz": 0.06}, "P": {"Vzz_1e21_V_per_m2": -1.26, "asymmetry": 0.0}}}, "ground_state": {"method": "r²SCAN", "program": "dft", "energy_above_hull_meV_per_atom": 41, "magnetic_order": "none"}, "notes_on_the_results": {"notes": ["By Löwdin's projections, B's p orbital along the axis of Vzz holds 0.89 electrons, and the two across it 0.88 each on average. These counts move charge from anions to cations, so they compare only between sites with like neighbours, and to about 0.03 electron. In our tests an imbalance of under 0.2 electron followed the gradient poorly.", "At Nb and P, a coarser mesh of k-points may change the gradient by up to a quarter, or by 0.04 × 10²¹ V/m² where it is small."]}, "run_times": {"this_property": ["r²SCAN single point with electric field gradients (8 atoms, 4,032 k-points): 7 s on 16 vCPUs (AMD EPYC).", "r²SCAN single point with electric field gradients (8 atoms, 2,166 k-points): 15 s on 4 vCPUs (AMD EPYC).", "r²SCAN single point (8 atoms, 1,125 k-points): 10 s on 4 vCPUs (AMD EPYC).", "Together these used 3.5 vCPU-minutes."]}}